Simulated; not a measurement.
{"formula": "YTi2TaO8", "space_group": "C2/m", "property": "elastic stiffness", "method": {"name": "r²SCAN, from the stresses under strains of about 1% with the atoms relaxed, at 0 K", "program": "dft", "known_error": "In our tests of r²SCAN on semiconductors and insulators without moments, the bulk modulus was typically 6% from the measured one (167 crystals), and the shear modulus 4%, mostly too high (57)."}, "notes": ["The constants are the independent ones, in Voigt's notation, with x along a and y in the plane of a and b.", "The first three moduli are a polycrystal's, as Hill's means of Reuss's and Voigt's bounds, and they give the sound speeds and the Debye temperature. The hydrostatic bulk modulus is a single crystal's, in the limit of zero pressure. The minimum conductivity is Cahill's estimate of what vibrations alone would carry in the same solid fully disordered, at high temperature, and isn't the crystal's.", "An elastically stable crystal can still have unstable vibrations.", "The values leave out spin–orbit coupling.", "The remaining notes are on the crystal's structure and ground state.", "The gap in r²SCAN is typically 20 to 30% too narrow, by our tests."], "caution": "Some of these results are doubtful; see the notes after them.", "values": {"bulk_modulus_GPa": 148, "shear_modulus_GPa": 83.2, "young_modulus_GPa": 210, "poisson_ratio": 0.26, "elastically_stable": true, "elastic_constants_GPa": {"C11": 254, "C12": 50.2, "C13": 4.3, "C22": 410, "C23": 180, "C33": 331, "C44": 128, "C55": 55.7, "C66": 45.7, "C15": 37.2, "C25": -25.1, "C35": 8.8, "C46": -0.2}, "density_g_per_cm3": 5.73, "hydrostatic_bulk_modulus_GPa": 133, "bulk_modulus_bounds_GPa": [133, 163], "shear_modulus_bounds_GPa": [69.8, 96.6], "universal_anisotropy_index": 2.1, "bulk_over_shear_modulus": 1.78, "young_moduli_along_x_y_z_GPa": [214, 276, 240], "linear_compressibilities_along_x_y_z_per_TPa": [4.23, 0.52, 2.76], "longitudinal_sound_speed_km_per_s": 6.72, "transverse_sound_speed_km_per_s": 3.81, "mean_sound_speed_km_per_s": 4.24, "debye_temperature_K": 552, "minimum_lattice_thermal_conductivity_W_per_m_K": 1.5}, "structure": {"cell": {"a": 6.847, "b": 6.554, "c": 6.383, "beta": 91.8}, "sites": [["Y", "2a", 0, 0, 0], ["Ti", "4i", 0.4675, 0, 0.7521], ["Ta", "2c", 0, 0, 0.5], ["O", "4i", 0.296, 0, 0.5141], ["O", "4i", 0.3232, 0, 0.9866], ["O", "8j", 0.001, 0.2073, 0.7235]], "relaxed_in": "r²SCAN", "starting_structure": "a calculated one from the Alexandria database"}, "ground_state": {"method": "r²SCAN", "program": "dft", "energy_above_hull_meV_per_atom": 98, "magnetic_order": "none"}, "notes_on_the_results": {"notes": ["The crystal is so anisotropic that its polycrystal's shear modulus, and what follows from that, is only a rough guide."]}, "run_times": {"this_property": ["r²SCAN relaxation in a fixed cell for the elastic constants, 9 runs (12 atoms, 147 k-points): from 6 s (2 steps) to 19 s (5 steps) on 16 vCPUs, summing to 1.9 min."]}}